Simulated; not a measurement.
{"step": "CH2CHCHCO* → CH2CCHCO* + H*", "face": "RuAl(110)", "about": "Part of a network of reactions for the thermal atomic layer deposition of RuAl on itself. The slab was cut from the crystal at rev-vdW-DF2's lattice (a = 2.993 Å), and is 6.3 Å thick, with its lowest 50% of atoms held and Al and Ru outermost. In rev-vdW-DF2 its surface energy is 42% above that of the lowest face that was tried, (100), at chemical potentials midway between those of the film's equilibria with its two neighbouring solids. In rev-vdW-DF2's tests of this slab with Cl, CO and an adatom, a finer k-mesh than the energies' moved an energy of adsorption by up to 0.007 eV (0.4%), a wider cell (where the site was the same) by 0.01 eV (0.6%), and more held layers by 0.05 eV (2.7%), where the percentages are of those energies' mean size. The clean slab has no moment in rev-vdW-DF2, but r²SCAN+rVV10 has a magnetic state that is 1 meV an atom lower, which isn't used.", "method": "Plane-wave PAW DFT in our DFT code. rev-vdW-DF2 made the structures and vibrations, from starts that learned potentials proposed, and r²SCAN+rVV10, optB88-vdW and RPBE are single points on those structures. optB88-vdW is close kin to rev-vdW-DF2, so their agreement shows little, and RPBE has no dispersion, so it binds large fragments too weakly. A star marks what is adsorbed. Each fragment is alone in its cell on a clean face, where a film that grows is crowded and rough. Energies are electronic, with no zero-point energy unless they say so. The slab is Al32Ru32, with its lowest 32 atoms held, in a cell of 1.01 nm² by 22.5 Å, with a dipole correction. Its k-mesh is 2×2 shifted for structures and 3×3 for energies, which are extrapolated from a Gaussian smearing of 0.2 eV. Each energy had a search for lower electronic states. rev-vdW-DF2's also tested for a magnet, and the other methods have spin only where it found one. Wavenumbers are with the slab held still, so by the reduced mass the stretch of a bond to one of its atoms is too low, by up to about half where that atom is much the lighter. Reactants and products are each at their lowest found, and apart, from runs that aren't among those timed here. Free molecules and solids were relaxed in rev-vdW-DF2 too, in cells and meshes of their own, and each method has one cutoff for them and the slab. Atoms count as bonded within 1.22 times the sum of their covalent radii plus 0.1 Å, and hollows of different stacking aren't told apart.", "search": "The learned potential PET-MAD began 18 scans and 40 guesses with the bonds half made, and refined the lowest, which it also tried at 24 other places. Another learned potential climbed from 32 copies of the lowest tops. DFT tried 3 of the lowest paths, and a lower one may exist. Moves between sites and conformers are taken to be faster than the step. One calculator jumped between all these structures, which is the likely cause of any warning on its trajectory's energy.", "known_errors": ["Against 15 barriers of small molecules on Ru, Rh, Ir and NiAl, derived from measurements (three are those of functionals that match molecular beams, one of them RPBE), the mean absolute error was 0.41 eV (46% of the mean size) in rev-vdW-DF2, 0.50 (55%) in r²SCAN+rVV10, 0.35 (39%) in optB88-vdW and 0.16 (18%) in RPBE. On average rev-vdW-DF2 put the 7 from the gas 0.56 eV (77%) too low, the 5 splittings on the surface 0.29 eV (31%) too low and the 3 recombinations 0.28 eV (22%) too high. In rev-vdW-DF2, 29 differences between them of over 0.2 eV (0.87 on average) were 58% off, and 86% had the right sign. So rev-vdW-DF2 missed our pass mark (0.2 eV and 25%, with differences under 50% off and 85% right in sign). RPBE met it. Trends between faces are barely tested. No measured case had a halogen, a precursor or a large ligand, or was on Mo or a silicide.", "A random 162 steps were searched again on PET-MAD alone, about three times as hard and from another seed. In rev-vdW-DF2 its top was over 0.1 eV lower (about 14% of a typical barrier) in 24, and that much higher in 11. Only 10 of the lower ones were converged saddles that lead to the products, and those were at most 0.5 eV lower.", "As a test of the program alone, VASP made r²SCAN+rVV10 single points on the same structures for 1099 steps of smaller fragments without spin. Its barriers differed from our DFT code's by a mean 0.004 eV (0.6% of their mean size), and by at most 0.03."], "outcome": "The top is a saddle that was converged on DFT's forces, with a negative curvature along its mode. DFT relaxations from its two sides gave the structures before and after it. Those could stop at 0.05 eV/Å, so either may be a shelf and no true minimum.", "top_above_the_reactants_eV": {"rev-vdW-DF2": 0.68, "r²SCAN+rVV10": 0.75, "optB88-vdW": 0.7, "RPBE": 0.54, "range": "0.21 eV, 31% of their mean size (0.07 eV without RPBE)"}, "top_above_the_free_molecule_eV": {"rev-vdW-DF2": -2.15, "r²SCAN+rVV10": -2.46, "optB88-vdW": -1.95, "RPBE": -0.79, "range": "1.67 eV, 91% of their mean size (0.51 eV without RPBE)", "signs": "agree"}, "reaction_energy_eV": {"rev-vdW-DF2": -0.02, "r²SCAN+rVV10": -0.14, "optB88-vdW": 0.07, "RPBE": 0.05, "range": "0.21 eV, of values near zero (0.21 eV without RPBE)", "signs": "differ"}, "rates": {"about": "By transition-state theory, at kT/h over the highest in free energy of the top and the two sides, with no tunnelling, diffusion or count of equivalent paths. Where two fragments meet, a constant is per site, and is to be multiplied by both coverages. The adsorbate's atoms vibrate harmonically on a rigid slab, with imaginary modes and those under 50 cm⁻¹ raised to that, which understates the entropy of what is loosely bound.", "°C": [200, 300, 400], "forward": {"rev-vdW-DF2_zero_point_change_to_the_top_eV": -0.16, "rev-vdW-DF2_prefactor_over_the_top_at_300_°C_per_s": "2.2e+13", "log10_rate_constant_per_s": {"rev-vdW-DF2": [7.7, 8.8, 9.5], "r²SCAN+rVV10": [6.9, 8.1, 9.0], "optB88-vdW": [7.4, 8.5, 9.3], "RPBE": [9.1, 10.0, 10.5], "range": [2.2, 1.9, 1.5], "range_without_RPBE": [0.8, 0.7, 0.5]}}, "backward": {"rev-vdW-DF2_zero_point_change_to_the_top_eV": 0.03, "rev-vdW-DF2_prefactor_over_the_top_at_300_°C_per_s": "2.3e+13", "log10_rate_constant_per_s": {"rev-vdW-DF2": [5.6, 7.0, 8.0], "r²SCAN+rVV10": [3.4, 5.2, 6.5], "optB88-vdW": [6.2, 7.5, 8.5], "RPBE": [7.7, 8.8, 9.5], "range": [4.3, 3.6, 3.0], "range_without_RPBE": [2.8, 2.3, 2.0]}}, "from_the_gas": {"about": "Of an ideal gas that is trapped at every collision, and then either leaves or takes this step, on 15 sites a nm².", "collisions_per_site_and_s_at_10_Pa": [9800.0, 8900.0, 8200.0], "log10_chance_per_collision": {"rev-vdW-DF2": [0.0, 0.0, 0.0], "r²SCAN+rVV10": [0.0, 0.0, 0.0], "optB88-vdW": [0.0, 0.0, 0.0], "RPBE": [0.0, 0.0, -0.1], "range": [0.0, 0.0, 0.1], "range_without_RPBE": [0.0, 0.0, 0.0]}}}, "in_rev-vdW-DF2": {"apart": {"CH2CHCHCO*": "C to 1 Al and 1 Ru; C to 1 Ru (×2); C to 1 Al and 2 Ru; O to 1 Al", "CH2CCHCO*": "C to 1 Al and 1 Ru (×2); H to 1 Ru; C to 1 Ru; C to 1 Al and 2 Ru; O to 1 Al", "H*": "H to 2 Ru"}, "along_the_path": {"before": {"eV_against_the_top_on_the_structures_mesh": -0.07, "parting_C4–H5_Å": 1.21, "bonded": "C to 1 Ru; C to 1 Al and 2 Ru; H to 1 Ru; C to 1 Al; C to 1 Al and 1 Ru; O to 1 Ru"}, "top": {"eV_against_the_top_on_the_structures_mesh": 0.0, "parting_C4–H5_Å": 1.49, "bonded": "C to 1 Ru; C to 1 Al and 2 Ru; H to 1 Ru; C to 1 Al; C to 1 Al and 1 Ru; O to 1 Ru"}, "after": {"eV_against_the_top_on_the_structures_mesh": -0.63, "parting_C4–H5_Å": 2.81, "bonded": "C to 1 Ru; C to 1 Al and 2 Ru; H to 2 Ru; C to 1 Al; C to 1 Al and 1 Ru; O to 1 Ru"}}, "at_the_top": {"bonds_to_the_slab_Å": {"C1–Ru(s)": [2.17], "C4–Ru(s)": [2.13, 2.49], "C4–Al(s)": [2.32], "H5–Ru(s)": [1.67], "C6–Al(s)": [2.48], "C8–Ru(s)": [2.04], "C8–Al(s)": [2.39], "O9–Ru(s)": [2.22]}, "own_bonds_Å": {"C1–H2": 1.1, "C1–H3": 1.09, "C1–C4": 1.46, "C4–C6": 1.45, "C6–H7": 1.1, "C6–C8": 1.4, "C8–O9": 1.26}, "bader_charge_e": -1.14, "bader_charges_e": {"C1": -0.14, "H2": 0.03, "H3": 0.02, "C4": -0.38, "H5": -0.03, "C6": -0.09, "H7": 0.06, "C8": 0.43, "O9": -1.03}, "work_function_eV": {"clean": 4.91, "with_it": 4.76}, "d_band_centre_of_the_bonded_atoms_when_clean_eV": -0.83, "largest_move_of_a_slab_atom_Å": 0.18, "wavenumbers_cm-1": "671i 100 141 171 214 289 317 384 435 462 512 561 582 671 713 924 970 1090 1112 1176 1304 1415 1519 1810 2972 3028 3055", "structure_Å": "C1 0.00 0.00 2.18; H2 0.78 0.35 2.87; H3 -1.00 0.33 2.48; C4 0.14 -1.37 1.70; H5 -1.17 -2.09 1.72; C6 1.12 -2.20 2.36; H7 1.48 -1.89 3.35; C8 1.71 -3.35 1.83; O9 2.48 -4.21 2.33; Ru(s) 0.57 0.53 0.15; Al(s) 1.55 -1.90 -0.06; Ru(s) -1.12 -1.90 0.06; Ru(s) 2.27 -4.34 0.13"}}, "notes": ["No barrier was sought between the gas and its adsorbed state."], "run_times": ["a search for a fragment's poses with the learned potential PET-MAD (73 atoms): 412 s on 16 vCPUs (Intel Xeon).", "a search for a step's saddles with the learned potential PET-MAD (73 atoms): 795 s on 16 vCPUs (AMD EPYC).", "rev-vdW-DF2 search for a saddle and its ends in our DFT code, with the learned potential PET-MAD choosing the steps (73 atoms): 571 s on 16 vCPUs (Intel Xeon).", "rev-vdW-DF2 relaxation of a slab in our DFT code (64 atoms): 22 s on 16 vCPUs (AMD EPYC).", "rev-vdW-DF2 single point on a slab in our DFT code, with a search for lower electronic states, 3 runs (64 to 73 atoms): 40 to 566 s each on 16 vCPUs (Intel Xeon).", "r²SCAN+rVV10 single point on a slab in our DFT code, with a search for lower electronic states, 2 runs (64 to 73 atoms): 60 to 69 s each on 16 vCPUs (AMD EPYC).", "optB88-vdW single point on a slab in our DFT code, with a search for lower electronic states, 2 runs (64 to 73 atoms): 44 to 61 s each on 16 vCPUs (Intel Xeon).", "RPBE single point on a slab in our DFT code, with a search for lower electronic states, 2 runs (64 to 73 atoms): 22 to 31 s each on 16 vCPUs (Intel Xeon).", "searches for saddles and their ends with a learned potential, and not DFT (73 atoms): 9 s on one shared H100.", "rev-vdW-DF2 force constants of an adsorbate by finite differences in our DFT code, 2 runs (73 atoms): 202 to 211 s each on 16 vCPUs (AMD EPYC)."]}